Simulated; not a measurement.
{"reaction": "[V(NHMe)4]2 → 2 V(NHMe)4", "what": "Splitting the dimer of tetrakis(methylamido)vanadium, in the gas", "ligands": {"NHMe": "methylamido"}, "about": "Each species is calculated as one uncharged molecule in vacuum, in its lowest form found, whatever its form in a real solid, liquid or vapour. Molecules are chosen to fill series, and some have never been made.", "series": ["Splitting the dimer of M(NHMe)4, in the gas", "Splitting the dimer of VZ4, in the gas"], "method": {"program": "The DFT code, in Gaussian basis sets, with all electrons and scalar relativity (X2C).", "structures": "Shapes, conformers and spins were searched with the learned potential OrbMol-v2. The lowest few of each spin were then relaxed in PBE0-D3(BJ), which also gave the harmonic vibrations. That used x2c-TZVPPall on C and H, and the energies' basis on other atoms.", "energies": "Single points on those structures, each with a search for lower electronic states, in x2c-TZVPPall (quadruple zeta from K on) with added diffuse functions, and with no counterpoise correction. Open shells are unrestricted, and so is a singlet where that lowers it. Each species has the spin that is lowest in ωB97M-V, which is the main method. ωB97M(2) is a double hybrid. Its second-order term can fail badly for a partly filled d shell, above all in the first row.", "thermal_terms": "An ideal gas at 1 bar, of rigid rotors with PBE0-D3(BJ)'s unscaled harmonic vibrations. The entropy of modes under about 100 cm⁻¹ is damped by Grimme's formula. Only one conformer counts, so entropies and free energies of floppy molecules are rough. All the methods share these terms, and the spin–orbit shift.", "charges_and_bond_orders": "Intrinsic charges and spin populations come from the DFT code's own form of intrinsic atomic orbitals, and bond orders are Wiberg–Mayer indices in similar orbitals.", "spin_orbit_coupling": "Only degenerate radicals' first-order lowering is counted, from their PBE0 orbitals, or for a free atom from the DFT code's built-in PBE atom."}, "check_against_measurements": "This reaction counts as unchecked, as the check had too few cases like it. On 20 measured enthalpies of splitting dimers (halides of Li, Na, K, Al, Ga, In, Sn and Fe, and Al2Me6), ωB97M-V is off by a mean of 5 kJ/mol (3.1%), and passes the marks that were set beforehand.", "check_of_the_search": "Of 139 random reactions that were searched again, with 2.5 times the effort and other random starts, 0 of 263 species and 2 of 32 saddles came out over 4 kJ/mol lower. The largest fall in a barrier was 41 kJ/mol (13%). The reaction enthalpies moved by a mean of 0.1 kJ/mol (0.04%). That leaves out 1 whose repeat hadn't ended.", "doubts": ["Some of these results are doubtful; see the notes after them."], "products_less_reactants": {"enthalpy_at_298_K_kJ_per_mol": {"ωB97M-V": 74.7, "PBE0-D3(BJ)": 68.1, "r²SCAN-D4": 69.6, "ωB97M(2)": 93.7}, "agreement": "The 4 values agree on its sign. They span 26 kJ/mol, or 34% of ωB97M-V's.", "its_parts_kJ_per_mol": {"ωB97M-V electronic energy": 83.9, "spin–orbit shift": 0.0, "PBE0-D3(BJ) zero-point energy": -12.6, "heating to 298 K": 3.4}, "PBE0-D3(BJ)_entropy_at_298_K_J_per_mol_K": 237, "ωB97M-V_Gibbs_energy_at_1_bar_kJ_per_mol": {"298 K": 4, "500 K": -44, "700 K": -91}, "D3(BJ)_dispersion's_part_of_PBE0's_value_kJ_per_mol": 48.0}, "ceilings_on_the_rate": {"method": "A rough ceiling, as no path was searched: the equilibrium constant, times the rate at which the two products would rejoin if every collision of hard spheres 5 Å across did so, and at most kT/h. A barrier to rejoining, a change of spin or the need to line up makes the real rate lower, perhaps by powers of ten. It's the forward rate alone, in the high-pressure limit, so a small molecule at a reactor's pressure can be far slower, and a surface far faster. The rates aren't checked against measurements, and an error of 10 kJ/mol changes one 8-fold at 300 °C. The methods share their entropies, whose error can be tenfold too, and isn't in the spread.", "200 °C": {"log10_of_the_rate_per_s": {"ωB97M-V": 13.0, "PBE0-D3(BJ)": 13.0, "r²SCAN-D4": 13.0, "ωB97M(2)": 11.4}, "spread_across_methods_in_powers_of_ten": 1.6, "at the cap that kT/h sets": ["ωB97M-V", "PBE0-D3(BJ)", "r²SCAN-D4"]}, "300 °C": "In every method it's at the cap that kT/h sets, 10^13.1 per s, so the energies don't limit it.", "400 °C": "In every method it's at the cap that kT/h sets, 10^13.1 per s, so the energies don't limit it."}, "species": [{"species": "[V(NHMe)4]2", "name": "tetrakis(methylamido)vanadium dimer", "formula": "C8H32N8V2", "spin": "singlet", "⟨S²⟩_in_ωB97M-V": 1.038, "spins_tried": ["singlet", "triplet"], "electronic_energies_of_other_low_spins_over_this_one_kJ_per_mol": {"triplet": {"ωB97M-V": 0.5, "PBE0-D3(BJ)": 0.6, "r²SCAN-D4": 0.8, "ωB97M(2)": 0.8}}, "starts_relaxed": {"by the learned potential": 86, "by DFT, until clearly higher": 4}, "in_PBE0-D3(BJ)": {"bonds_to_the_centre": [{"ligand": "NHMe", "count": 2, "distances_Å": {"V–N": 1.871}, "bond_order": 0.95, "relaxed_force_constant_N_per_m": 300, "ligand's_intrinsic_charge_e": -0.34}, {"ligand": "NHMe", "count": 4, "distances_Å": {"V–N": 1.858}, "bond_order": 1.02, "relaxed_force_constant_N_per_m": 308, "ligand's_intrinsic_charge_e": -0.29}, {"ligand": "NHMe", "count": 2, "binds": "bridging", "distances_Å": {"V–N": [2.01, 2.223]}, "sum_of_those_bonds'_orders": 0.91, "ligand's_intrinsic_charge_e": -0.37}], "angles_degrees": {"N–V–N": [74, 85, 90, 96, 98, 116, 119, 120, 171]}, "distance_between_the_centres_Å": 3.201, "bond_order_between_the_centres": 0.02, "centre's_charge_e": {"intrinsic": 1.33, "Bader": 1.99}, "centre's_intrinsic_spin_population": 1.17, "dipole_moment_D": 0.17, "highest_filled_level_eV": -5.55, "orbital_gap_eV": 4.5, "zero_point_energy_kJ_per_mol": 1144.7, "entropy_at_298_K_J_per_mol_K": 763, "strongest_harmonic_infrared_bands_[cm⁻¹,km/mol]": [[592, 370], [641, 228], [1135, 343], [2990, 758], [3029, 248]], "atoms_Å": "V 0.000 0.000 0.000; C 0.001 1.079 2.804; N -0.681 0.751 1.573; H -0.611 0.840 3.683; H 0.264 2.142 2.868; H 0.928 0.513 2.881; H -1.525 1.301 1.488; C 1.337 -1.910 1.858; N 1.382 -0.992 0.748; H 1.476 -2.953 1.546; H 0.367 -1.842 2.355; H 2.107 -1.694 2.609; H 2.267 -1.049 0.260; C 2.445 1.489 -0.947; N 1.088 1.030 -1.097; H 2.905 1.030 -0.070; H 3.065 1.240 -1.819; H 2.507 2.575 -0.804; H 0.636 1.475 -1.885; C -0.280 -2.760 -1.218; N -0.964 -1.516 -0.902; H 0.636 -2.551 -1.772; H 0.007 -3.320 -0.324; H -0.896 -3.409 -1.852; H -1.756 -1.730 -0.301; V -1.932 -0.351 -2.528; C -4.102 -2.146 -3.575; N -3.186 -1.740 -2.534; H -5.080 -2.432 -3.166; H -3.727 -2.999 -4.155; H -4.261 -1.326 -4.274; H -3.014 -2.512 -1.904; C -4.174 1.261 -3.653; N -2.806 0.809 -3.688; H -4.260 2.322 -3.384; H -4.734 0.688 -2.912; H -4.680 1.133 -4.618; H -2.261 1.338 -4.358; C -0.181 -0.455 -4.981; N -0.396 -0.515 -3.557; H 0.609 0.258 -5.251; H 0.101 -1.428 -5.402; H -1.097 -0.147 -5.488; H 0.434 -0.834 -3.075; C -1.883 2.333 -1.123; N -1.799 0.891 -0.953; H -1.175 2.660 -1.885; H -2.876 2.661 -1.446; H -1.626 2.864 -0.198; H -2.536 0.601 -0.315"}}, {"species": "V(NHMe)4", "name": "tetrakis(methylamido)vanadium", "formula": "C4H16N4V", "spin": "doublet", "⟨S²⟩_in_ωB97M-V": 0.764, "starts_relaxed": {"by the learned potential": 32, "by DFT, until clearly higher": 3}, "in_PBE0-D3(BJ)": {"bonds_to_the_centre": [{"ligand": "NHMe", "count": 4, "distances_Å": {"V–N": 1.85}, "bond_order": 0.98, "relaxed_force_constant_N_per_m": 329, "ligand's_intrinsic_charge_e": -0.33}], "angles_degrees": {"N–V–N": [106, 107, 115]}, "centre's_charge_e": {"intrinsic": 1.33, "Bader": 1.98}, "centre's_intrinsic_spin_population": 1.15, "dipole_moment_D": 0.0, "highest_filled_level_eV": -5.99, "orbital_gap_eV": 5.3, "zero_point_energy_kJ_per_mol": 566.0, "entropy_at_298_K_J_per_mol_K": 500, "strongest_harmonic_infrared_bands_[cm⁻¹,km/mol]": [[523, 146], [614, 152], [668, 168], [1131, 349], [2994, 451]], "atoms_Å": "V 0.000 0.000 0.000; C -1.770 1.159 -2.074; N -1.247 1.157 -0.728; H -2.750 0.671 -2.152; H -1.086 0.622 -2.734; H -1.875 2.177 -2.468; H -1.844 1.671 -0.092; C 1.304 0.162 2.658; N 0.561 0.777 1.583; H 0.936 0.481 3.640; H 2.377 0.386 2.618; H 1.195 -0.923 2.604; H 0.616 1.788 1.618; C 1.931 0.749 -2.120; N 1.322 -0.248 -1.270; H 1.276 1.620 -2.192; H 2.090 0.374 -3.138; H 2.900 1.099 -1.741; H 1.893 -1.081 -1.200; C -1.462 -2.068 1.538; N -0.636 -1.687 0.417; H -1.148 -3.028 1.966; H -1.380 -1.317 2.327; H -2.524 -2.153 1.277; H -0.665 -2.378 -0.323"}}], "notes_on_the_results": {"doubts": ["In ωB97M-V, [V(NHMe)4]2 is a mixture of spins (⟨S²⟩ is 1.04, against 0.00 for a pure singlet), and its energy isn't corrected for that.", "In ωB97M-V the triplet of [V(NHMe)4]2 is only 0 kJ/mol higher, which is too little to be sure of its spin."], "remarks": ["The dimer is bridged by 2 NHMe."]}, "run_times": ["search over shapes, conformers and spins, with the learned potential OrbMol-v2, 2 runs (25 to 50 atoms): 342 to 1,831 s each on 4 vCPUs (AMD EPYC).", "PBE0-D3(BJ) relaxations and vibrations, in the DFT code (50 atoms): 532 s on one H200.", "single points in four functionals, with PBE0's charges and bond orders, in the DFT code, 2 runs (50 atoms): 744 to 1,738 s each on 32 vCPUs (AMD EPYC, Intel Xeon).", "PBE0-D3(BJ) relaxations and vibrations, in the DFT code (25 atoms): 1,414 s on 8 vCPUs (AMD EPYC).", "single points in four functionals, with PBE0's charges and bond orders, in the DFT code (25 atoms): 362 s on 8 vCPUs (AMD EPYC)."]}